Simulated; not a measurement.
{"fragment": "PhEt", "formula": "C8H10", "abbreviations": {"PhEt": "ethylbenzene, C8H10"}, "face": "Ru(10-11)", "about": "Part of a network of reactions for the thermal atomic layer deposition of Ru on itself. The slab was cut from the crystal at rev-vdW-DF2's lattice (a = 2.711, c = 4.276 Å), and is 6.5 Å thick, with its lowest 50% of atoms held. In rev-vdW-DF2 its surface energy is 10% above that of the lowest face that was tried, (0001). In rev-vdW-DF2's tests of this slab with Cl, CO and an adatom, a finer k-mesh than the energies' moved an energy of adsorption by up to 0.02 eV (1.0%), a wider cell (where the site was the same) by 0.008 eV (0.4%), and more held layers by 0.09 eV (4.8%), where the percentages are of those energies' mean size.", "method": "Plane-wave PAW DFT. rev-vdW-DF2 made the structures and vibrations, from starts that learned potentials proposed, and r²SCAN+rVV10, optB88-vdW and RPBE are single points on those structures. optB88-vdW is close kin to rev-vdW-DF2, so their agreement shows little, and RPBE has no dispersion, so it binds large fragments too weakly. A star marks what is adsorbed. Each fragment is alone in its cell on a clean face, where a film that grows is crowded and rough. Energies are electronic, with no zero-point energy unless they say so. The slab is Ru56, with its lowest 28 atoms held, in a cell of 0.93 nm² by 25 Å, with a dipole correction. Its k-mesh is 2×2 shifted for structures and 3×3 for energies, which are extrapolated from a Gaussian smearing of 0.2 eV. Each energy had a search for lower electronic states. rev-vdW-DF2's also tested for a magnet, and the other methods have spin only where it found one. Free molecules and solids were relaxed in rev-vdW-DF2 too, in cells and meshes of their own, and each method has one cutoff for them and the slab. Atoms count as bonded within 1.22 times the sum of their covalent radii plus 0.1 Å, and hollows of different stacking aren't told apart. Wavenumbers are with the slab held still, so by the reduced mass the stretch of a bond to one of its atoms is too low, by up to about half where that atom is much the lighter.", "search": "The learned potential PET-MAD relaxed 112 starts, which were made by docking it at random sites. It then tried 96 changes to the lowest. Another learned potential relaxed 144 more starts. DFT relaxed 5 of the proposed structures.", "known_errors": ["Against 9 binding energies of H, O and small molecules on Ru, Rh and Ir, derived from measurements, the mean absolute error was 0.33 eV (29% of the mean size) in rev-vdW-DF2, 0.49 (43%) in r²SCAN+rVV10, 0.33 (29%) in optB88-vdW and 0.29 (25%) in RPBE. In rev-vdW-DF2, all of them were too strong. RPBE's error is mostly that of NH₃ and two alkanes, which it binds too weakly or not at all. In rev-vdW-DF2, 7 differences between them of over 0.2 eV (0.61 on average) were 25% off, and 100% had the right sign. So rev-vdW-DF2 missed our pass mark (0.2 eV and 25%, with differences under 50% off and 85% right in sign). Trends between faces are barely tested. No measured case had a halogen, a precursor or a large ligand, or was on Mo or a compound.", "A random 75 early fragments were searched again, about three times as hard and from another seed. In rev-vdW-DF2 that found a state over 0.1 eV lower (3% of a mean formation energy) in 6 of them, by at most 0.8 eV. The larger ones among them had had about 50 to 65 starts on PET-MAD, where later ones have 112."], "first_starts_that_became_something_else_on_PET-MAD": {"cyclo[C(CH2CH3)CCHCHCHCH]* + H*": 4, "cyclo[C(CH2CH3)CHCHCCHCH]* + H*": 4, "cyclo[C(CH2CH3)CHCCHCHCH]* + H*": 4, "cyclo[C(CH2CH3)CCCHCHCH]* + 2 H*": 1}, "adsorption_energy_eV": {"reaction": "PhEt(g) → PhEt*", "rev-vdW-DF2": -2.81, "r²SCAN+rVV10": -3.26, "optB88-vdW": -2.56, "RPBE": -0.59, "range": "2.67 eV, 116% of their mean size (0.70 eV without RPBE)", "signs": "agree"}, "formation_energy_eV": {"reaction": "8 CH4(g) → PhEt* + 11 H2(g)", "rev-vdW-DF2": 4.69, "r²SCAN+rVV10": 5.31, "optB88-vdW": 4.86, "RPBE": 7.89, "range": "3.20 eV, 56% of their mean size (0.62 eV without RPBE)", "signs": "agree"}, "desorption": {"about": "Whole, by detailed balance with an ideal gas, assuming that every collision sticks with no barrier, on 15 sites a nm². It may react sooner. The adsorbate's atoms vibrate harmonically on a rigid slab, with imaginary modes and those under 50 cm⁻¹ raised to that, which understates the entropy of what is loosely bound.", "°C": [200, 300, 400], "rev-vdW-DF2_zero_point_change_on_adsorbing_eV": -0.11, "free_energy_of_adsorption_at_10_Pa_eV": {"rev-vdW-DF2": [-1.45, -1.14, -0.85], "r²SCAN+rVV10": [-1.9, -1.6, -1.3], "optB88-vdW": [-1.2, -0.89, -0.6]}, "log10_rate_constant_per_s": {"rev-vdW-DF2": [-11.5, -6.2, -2.5], "r²SCAN+rVV10": [-16.3, -10.2, -5.9], "optB88-vdW": [-8.8, -4.0, -0.6], "range": [7.5, 6.2, 5.3]}, "unbound_at_this_structure_or_too_weakly_bound_for_a_rate_in": ["RPBE"]}, "in_rev-vdW-DF2": {"bonded": "C to 1 Ru (×4); C to 2 Ru (×2)", "bonds_to_the_slab_Å": {"C8–Ru(s)": [2.31], "C9–Ru(s)": [2.27], "C11–Ru(s)": [2.16], "C13–Ru(s)": [2.25, 2.45], "C15–Ru(s)": [2.25, 2.43], "C17–Ru(s)": [2.15]}, "own_bonds_Å": {"C1–C5": 1.52, "C5–C8": 1.52, "C8–C9": 1.43, "C9–C11": 1.47, "C11–C13": 1.45, "C13–C15": 1.47, "C8–C17": 1.47, "C15–C17": 1.45}, "bader_charge_e": -0.54, "bader_charges_e": {"C1": 0.02, "C5": 0.05, "C8": -0.09, "C9": -0.12, "C11": -0.11, "C13": -0.16, "C15": -0.17, "C17": -0.12}, "work_function_eV": {"clean": 5.2, "with_it": 4.04}, "d_band_centre_of_the_bonded_atoms_when_clean_eV": -1.38, "largest_move_of_a_slab_atom_Å": 0.14, "wavenumbers_cm-1": "53 95 120 137 158 222 240 304 319 366 401 455 475 502 543 586 695 743 778 797 816 838 866 904 931 950 983 1034 1045 1067 1094 1119 1226 1236 1257 1290 1320 1330 1357 1365 1391 1429 1435 1441 2723 2752 2753 2882 2897 2978 3009 3026 3036 3062", "poses_and_their_eV_above_it_on_the_structures_mesh": [["C to 1 Ru (×4); C to 2 Ru (×2)", 0.0], ["C to 1 Ru (×4); C to 3 Ru; C to 2 Ru", 0.1], ["C to 1 Ru (×6)", 0.13], ["C to 1 Ru (×3); C to 2 Ru (×3)", 0.2]], "structure_Å": "C1 0.00 0.00 3.31; H2 -0.15 0.87 3.97; H3 0.66 -0.71 3.83; H4 0.53 0.35 2.41; C5 -1.32 -0.68 2.96; H6 -1.82 -1.01 3.89; H7 -1.10 -1.62 2.40; C8 -2.33 0.13 2.17; C9 -2.33 1.56 2.15; H10 -1.52 2.09 2.66; C11 -3.57 2.31 1.90; H12 -3.62 3.33 2.31; C13 -4.82 1.62 1.67; H14 -5.74 2.13 2.07; C15 -4.83 0.15 1.65; H16 -5.76 -0.35 2.05; C17 -3.59 -0.57 1.89; H18 -3.68 -1.58 2.29; Ru(s) -1.57 0.89 0.13; Ru(s) -3.82 2.28 -0.24; Ru(s) -6.52 2.25 0.01; Ru(s) -3.82 -0.51 -0.25; Ru(s) -6.52 -0.48 0.02"}, "run_times": ["a search for a fragment's poses with the learned potential PET-MAD (74 atoms): 465 s on 16 vCPUs (AMD EPYC).", "relaxations with a learned potential, and not DFT (74 atoms): 21 s on one shared H100.", "rev-vdW-DF2 relaxation of a slab, 6 runs (56 to 74 atoms): 27 to 245 s each on 16 vCPUs (AMD EPYC, Intel Xeon).", "rev-vdW-DF2 single point on a slab, with a search for lower electronic states, 3 runs (56 to 74 atoms): 19 to 528 s each on 16 vCPUs (AMD EPYC, Intel Xeon).", "r²SCAN+rVV10 single point on a slab, with a search for lower electronic states, 2 runs (56 to 74 atoms): 107 to 249 s each on 16 vCPUs (AMD EPYC, Intel Xeon).", "optB88-vdW single point on a slab, with a search for lower electronic states, 2 runs (56 to 74 atoms): 59 to 68 s each on 16 vCPUs (Intel Xeon).", "RPBE single point on a slab, with a search for lower electronic states, 2 runs (56 to 74 atoms): 29 to 70 s each on 16 vCPUs (AMD EPYC, Intel Xeon).", "rev-vdW-DF2 force constants of an adsorbate by finite differences in the DFT code, 3 runs (74 atoms): 434 to 817 s each on 16 vCPUs (AMD EPYC, Intel Xeon)."]}